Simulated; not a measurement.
{"formula": "CdGeAs2", "space_group": "I-42d", "property": "the elastic constants, and the bulk, shear and Young's moduli", "method": {"name": "small strains, starting from the crystal as relaxed in revTPSS", "program": "VASP 6.6.1", "run_in": "revTPSS", "as_run": ["VASP strained the relaxed crystal, in revTPSS."], "in_general": "The cell is strained slightly along each independent direction, its atoms are relaxed, and the elastic constants are read from the stresses, in the ground state's own method and magnetic order. The moduli are Hill's means for a dense polycrystal at 0 K. They say how a perfect crystal gives at first, and nothing of when it yields or breaks. Our DFT code, VASP or ABINIT gives the forces and stresses, and our own scripts fit the constants to them. Outside our DFT code they also relax the atoms, and they correct VASP's stress for its cutoff."}, "notes": ["VASP strained the relaxed crystal, in revTPSS."], "values": {"bulk_modulus_in_GPa": 55, "shear_modulus_in_GPa": 27, "Young's_modulus_in_GPa": 69}, "structure": {"cell": {"a": 5.99, "c": 11.289}, "sites": [["Cd", "4a", 0, 0, 0], ["Ge", "4b", 0, 0, 0.5], ["As", "8d", 0.2779, 0.25, 0.125]], "relaxed_in": "revTPSS", "starting_structure": "a calculated one from the Materials Project"}, "notes_on_the_results": {"notes": ["Elastic constants in GPa (atoms relaxed under strains of about 1%, x along a and y in the plane of a and b): C₁₁ = 82.6, C₁₂ = 42.6, C₁₃ = 44.4, C₃₃ = 71.3, C₄₄ = 35.9, C₆₆ = 35.0.", "A polycrystal, by Hill's mean: bulk modulus 55.4 GPa, shear modulus 26.6 GPa, Young's modulus 68.8 GPa, Poisson's ratio 0.29."]}, "run_times": {"this_calculation": ["The learned potential PET-OMat, finite-difference Hessian to precondition DFT's relaxation, 4 runs (8 atoms): 8 to 9 s each on 4 vCPUs (Intel Xeon), summing to 34 s.", "VASP, revTPSS relaxation in a fixed cell for the elastic constants, 4 runs (8 atoms, 12×12×12 k-mesh, 3 steps): 14 to 45 min each on 32 vCPUs, summing to 1.7 h.", "Together these used 55 vCPU-hours."]}}